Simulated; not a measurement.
{"what": "Modifying a surface, as before an etch: added S, on bare Ru(0001)", "coverage": "12 S atoms in the cell, which is 15.9 per nm², or 1 for each (1×1) cell of the unreconstructed face", "series": "The coverage changes, through 1, 3, 4, 6, 9 and 12 in the cell.", "method": "Plane-wave PAW DFT in our DFT code, with a smooth cutoff centred on 570 eV, a shifted 4×4 mesh, a dipole correction, and Gaussian smearing of 0.2 eV, extrapolated to zero. Slabs and gases were relaxed in r²SCAN+rVV10. RPBE and rev-vdW-DF2 are single points on the r²SCAN+rVV10 structures and lattice, and of those only rev-vdW-DF2 has dispersion. The cell keeps the untreated lattice, so a modified layer can be strained. Energies have no zero-point, thermal or spin–orbit terms, and none is a barrier. Each slab's energy had a search for lower electronic states, spin-polarised ones included. Each gas is the lowest of a few shapes, in each functional's own lowest spin, which needn't be the measured ground state.", "starting_surface": "Ru₆₀, over 75.6 Å². The slab was cut from the bulk crystal, with 5 atomic layers. The lowest 2 are held at the bulk's places.", "search": "Basin hopping with short anneals, on the learned potentials PET-MAD-XS and PET-MAD-S (1.6), which have no spin, tried 20,273 structures, with the added atoms on the surface, in its bonds and beneath it. From the lowest, 400 more were tried on another learned potential. The lowest structures at a lower coverage (repeated at other sites) and with other added elements were also tried here, first on a learned potential. The surface's own atoms could move, but none was added or lost. A structure didn't count if a molecule had come off, if two like added atoms had bonded, if one lay among the held atoms, or if it stood over 6 Å above the starting top. DFT calculated 20 of them and relaxed 3, with PET-MAD-S choosing the optimiser's steps. DFT ranked them without spin, apart from the few that had a search for lower states, and then tried 18 of the others again with spin. The lowest in this cell needn't be the real surface's form, nor one that it can reach.", "known_errors": "This kind's check against measurements passed for structures, and missed for energies and levels. In r²SCAN+rVV10, 25 bond lengths of adatoms on metals, Si and Ge were off by a mean 1.3% (0.03 Å), and the commonest site was right in all 30 layers, though for I on Ni(100) the lowest structure was a rebuilt one, and not the measured overlayer. It overbound H, O, Cl and I on metals by a mean 12% of the bond to the free atom (0.41 eV in 14 cases, against a mark of 8%), and by 28% in the four with a halogen. On those 14, rev-vdW-DF2 erred by 12% and RPBE by 5%. They take the lowest calculated coverage, which can be below the measured one. In r²SCAN+rVV10, eight changes of a work function, ionisation energy or electron affinity were off by a mean 38% (0.51 eV, against a mark of 25%), and 11 of 12 measured signs were right. The largest error was 87% (2.6 eV), for O on diamond, where the search found a rebuilt layer that the real surface needn't have. Against nine measured enthalpies of reactions among main-group gases, the bare electronic energies were off by a mean 2% (0.16 eV) in r²SCAN+rVV10, 8% in RPBE, 5% in rev-vdW-DF2 and 2% in HSE06. Against four of tungsten's fluorides, which also lack spin–orbit coupling, r²SCAN+rVV10 overbound by a mean 7% (0.9 eV). Removal energies haven't been checked against measurements, and aren't etch rates. They can jump by several eV between coverages, with how well the hole heals. Of about 1,600 whose remaining atoms another calculation also reached, a fifth were over 10% lower with the rest in its lowest known form. RPBE's removal energies can be far below the others'. In one test each on Si, TiN and HfO₂, relaxing the slabs in RPBE at its own volume raised them by 1, 5 and 19% (up to 0.65 eV), which closed under a fifth of that difference. A second search, twice as hard and from another seed, ended over 0.05 eV a cell above or below the first in 3 of 78 plain overlayers, and in 33 of 76 rebuilt layers. Those 33 differed by a median 3% of the mean reaction energy (0.04 eV), and four by over 10%. On the same structures and one k-point, VASP differed from our DFT code by a mean 0.7% in both 173 reaction energies (0.01 eV) and 100 removal energies (0.03 eV). Lower structures can still have been missed. A rebuilt layer's shift of levels depends on the structure that its search ended in, which all the methods share. In 76 such layers a second search moved it by a mean 22% (0.24 eV) in r²SCAN+rVV10, and by up to 2 eV, with a change of sign. It moved 78 plain overlayers' shifts by a mean 4%, and seven of those by 0.05 to 0.5 eV. We relaxed two coverages of N on this face again in r²SCAN+rVV10, on a slab with two more free layers. That raised their mean energies from N₂ by 7 and 18% (0.10 and 0.03 eV), and moved their changes of the work function by under 10%.", "lowest_structure_in_r²SCAN+rVV10": "Back bonds broken in the cell: 23. Added atoms that lie beneath a neighbour: 5. Atoms other than H, N, O, S and halogens that lie over 1.2 Å from the starting places that they best match: 6 Ru (up to 2.3 Å; 6 lifted by over 1.5 Å, and at most 2.1).", "reaction_energies_eV (negative is downhill)": [{"reaction": "1/2 S₂(g) → S(surface)", "mean_from_the_starting_surface": {"r²SCAN+rVV10": -2.08, "RPBE": -1.4, "rev-vdW-DF2": -1.95}, "methods_on_its_sign": "they agree", "mean_from_9_to_12_in_the_cell": {"r²SCAN+rVV10": -0.94, "RPBE": -0.35, "rev-vdW-DF2": -0.85}}, {"reaction": "S(g) → S(surface)", "mean_from_the_starting_surface": {"r²SCAN+rVV10": -4.5, "RPBE": -3.74, "rev-vdW-DF2": -4.42}, "methods_on_its_sign": "they agree"}, {"reaction": "H₂S(g) → S(surface) + H₂(g)", "mean_from_the_starting_surface": {"r²SCAN+rVV10": -1.26, "RPBE": -0.63, "rev-vdW-DF2": -1.19}, "methods_on_its_sign": "they agree"}], "taking_off_an_atom": {"about": "The energy to take one atom of the surface into the gas, alone or with ligands from within 5 Å. PET-MAD-S ranked up to 12 unlike atoms that have enough within that reach, mostly with only their own and the nearest others, and DFT relaxed what the easiest of those left behind. That had no further search, so each value is an upper bound on its reaction's energy in this cell. A lone atom was taken from a modified site. Bonds and moves are net changes, since a like atom can drop into the hole. Only these products were tried.", "from_this_surface": [{"leaves_as": "Ru(g)", "its_unpaired_electrons_in_r²SCAN+rVV10": 4, "energy_eV": {"r²SCAN+rVV10": 7.16, "RPBE": 6.24, "rev-vdW-DF2": 7.47}, "methods_on_the_sign": "they agree", "bonds_cut": {"Ru–Ru": 4, "Ru–S": 4}, "net_bonds_gained_by_the_rest": {"Ru–Ru": 1, "Ru–S": 1}, "atoms_tried": 12, "largest_move_of_the_rest_Å": 0.96}], "from_the_starting_surface": [{"leaves_as": "Ru(g)", "its_unpaired_electrons_in_r²SCAN+rVV10": 4, "energy_eV": {"r²SCAN+rVV10": 8.33, "RPBE": 7.4, "rev-vdW-DF2": 8.71}, "methods_on_the_sign": "they agree", "bonds_cut": {"Ru–Ru": 9}, "atoms_tried": 1, "largest_move_of_the_rest_Å": 0.05}]}, "the_modified_layer": {"about": "All in r²SCAN+rVV10, as means over each group. For the surface's own atoms, two numbers are the values before and after the modification. Bonds are judged by distance. A back bond joins two of the starting surface's atoms, other than H and terminal groups, and counts as broken once it's 25% longer or another atom has gone into it. ICOHP (more negative for a stronger covalent bond, and not a bond energy) and the bond order ICOBI come from our DFT code's own, still provisional projection, and compare only between bonds of the same elements. Bader's charges are left out where their basins are in doubt. Löwdin's depend on the projection, and show only trends.", "added_atoms": [{"atoms": "5 S, bonded to 3 Ru", "height_over_those_Å": 1.27, "Bader_charge_e": -0.41, "Löwdin_charge_e": -0.11, "S–Ru": {"length_Å": 2.285, "range_Å": [2.23, 2.38], "ICOHP_eV": -3.51, "ICOBI": 0.6}}, {"atoms": "3 S, bonded to 5 Ru, with at least one of those over 0.6 Å above it", "height_over_those_Å": 0.21, "Bader_charge_e": -0.5, "Löwdin_charge_e": 0.05, "S–Ru": {"length_Å": 2.314, "range_Å": [2.19, 2.53], "ICOHP_eV": -2.86, "ICOBI": 0.4}}, {"atoms": "2 S, bonded to 6 Ru, with at least one of those over 0.6 Å above it", "height_over_those_Å": 0.28, "Bader_charge_e": -0.52, "Löwdin_charge_e": 0.05, "S–Ru": {"length_Å": 2.37, "range_Å": [2.23, 2.6], "ICOHP_eV": -2.48, "ICOBI": 0.34}}, {"atoms": "2 S, bonded to 4 Ru", "height_over_those_Å": 1.07, "Bader_charge_e": -0.46, "Löwdin_charge_e": -0.09, "S–Ru": {"length_Å": 2.338, "range_Å": [2.28, 2.41], "ICOHP_eV": -2.93, "ICOBI": 0.47}}], "lowest_and_highest_added_atom_over_the_starting_top_Å": [-0.42, 3.49], "mean_distance_to_the_nearest_like_added_atom_Å": {"S": 3.18}, "the_surface's_atoms": [{"atoms": "6 Ru, bonded to 1 S of the added atoms", "rise_Å": -0.06, "Bader_charge_e": [0.06, 0.08], "change_of_Löwdin_charge_e": -0.03, "back_bonds_an_atom": {"before": 12.0, "kept": 10.5, "broken": 1.5}, "kept_back_bonds": {"to": "Ru", "length_Å": [2.666, 2.69], "ICOHP_eV": [-1.44, -1.4], "ICOBI": [0.287, 0.285]}}, {"atoms": "6 Ru, bonded to 2 S of the added atoms", "rise_Å": 0.14, "Bader_charge_e": [-0.02, 0.21], "change_of_Löwdin_charge_e": 0.08, "back_bonds_an_atom": {"before": 10.0, "kept": 8.8, "broken": 1.2}, "kept_back_bonds": {"to": "Ru", "length_Å": [2.662, 2.734], "ICOHP_eV": [-1.52, -1.31], "ICOBI": [0.329, 0.293]}}, {"atoms": "3 Ru, bonded to 3 S of the added atoms", "rise_Å": 0.19, "Bader_charge_e": [-0.02, 0.24], "change_of_Löwdin_charge_e": 0.07, "back_bonds_an_atom": {"before": 10.0, "kept": 8.7, "broken": 1.3}, "kept_back_bonds": {"to": "Ru", "length_Å": [2.663, 2.783], "ICOHP_eV": [-1.52, -1.16], "ICOBI": [0.328, 0.265]}}, {"atoms": "1 lifted Ru, bonded to 3 S of the added atoms", "rise_Å": 1.84, "Bader_charge_e": [-0.06, 0.42], "change_of_Löwdin_charge_e": 0.19, "back_bonds_an_atom": {"before": 9.0, "kept": 5.0, "broken": 4.0}, "kept_back_bonds": {"to": "Ru", "length_Å": [2.698, 2.737], "ICOHP_eV": [-1.5, -1.28], "ICOBI": [0.337, 0.361]}}, {"atoms": "5 lifted Ru, bonded to 4 S of the added atoms", "rise_Å": 1.87, "Bader_charge_e": [-0.06, 0.49], "change_of_Löwdin_charge_e": 0.22, "back_bonds_an_atom": {"before": 9.0, "kept": 4.8, "broken": 4.2}, "kept_back_bonds": {"to": "Ru", "length_Å": [2.697, 2.962], "ICOHP_eV": [-1.5, -0.84], "ICOBI": [0.337, 0.249]}}], "broken_back_bonds_in_the_cell": 23}, "levels_eV": {"work_function_before_and_after": {"r²SCAN+rVV10": [5.08, 5.09], "RPBE": [4.8, 4.83], "rev-vdW-DF2": [5.23, 5.11]}, "its_change": {"r²SCAN+rVV10": 0.01, "RPBE": 0.03, "rev-vdW-DF2": -0.12}}, "other_structures": {"others_that_r²SCAN+rVV10_relaxed_to_within_0.01_to_0.2_eV_a_cell": 1}, "structure": {"about": "Relaxed in r²SCAN+rVV10, in Cartesian Å, and without its 36 deepest atoms.", "cell": [[9.343, 0.0, 0.0], [-4.671, 8.091, 0.0], [0.0, 0.0, 28.0]], "added": ["S 1.55 3.49 13.94", "S 8.31 1.64 13.83", "S 3.91 6.30 13.13", "S -1.69 5.27 12.94", "S 2.42 0.39 12.83", "S 0.84 7.93 12.67", "S 5.10 2.98 12.61", "S 1.89 4.77 10.64", "S 1.04 1.50 10.11", "S 2.92 7.98 10.04", "S 5.40 6.40 10.03", "S -1.70 3.05 10.02"], "others": ["Ru 3.14 4.30 12.52", "Ru 0.74 1.88 12.41", "Ru 0.43 4.54 12.28", "Ru 7.72 0.10 12.28", "Ru 7.48 3.09 12.25", "Ru -3.44 6.70 12.14", "Ru 5.26 1.42 10.95", "Ru 0.75 6.86 10.66", "Ru 5.37 4.14 10.65", "Ru -1.52 5.38 10.61", "Ru 3.14 0.06 10.58", "Ru 3.01 2.71 10.47", "Ru -0.78 1.40 8.54", "Ru -0.76 6.74 8.46", "Ru 3.92 1.34 8.43", "Ru -3.08 8.05 8.43", "Ru 6.15 2.71 8.41", "Ru 1.55 5.37 8.39", "Ru 3.87 6.71 8.38", "Ru 1.47 8.09 8.35", "Ru 3.87 4.02 8.34", "Ru 6.25 5.35 8.30", "Ru -0.73 4.11 8.29", "Ru 1.59 2.73 8.26"]}, "run_times": ["r²SCAN+rVV10 relaxation of the starting surface in our DFT code, with other functionals' single points (60 atoms): 1,466 s on 16 vCPUs (AMD EPYC).", "r²SCAN+rVV10 relaxations of a gas in our DFT code, with other functionals' single points, 5 runs (1 to 3 atoms): 29 to 671 s each on 8 vCPUs (AMD EPYC).", "relaxations with the treatment undone, on the learned potential PET-MAD-S (1.6): 20 s on 32 vCPUs (Intel Xeon).", "r²SCAN+rVV10 relaxations of the surfaces that products leave behind, in our DFT code, with other functionals' single points, 2 runs (59 to 71 atoms): 719 to 2,151 s each on 32 vCPUs (AMD EPYC, Intel Xeon).", "basin hopping on the learned potentials PET-MAD-XS and PET-MAD-S (1.6), 2 runs (72 atoms): 1,069 to 1,117 s each on 16 vCPUs (AMD EPYC).", "random changes to structures, with no calculation, 2 runs: 7 to 8 s each on 4 vCPUs (Intel Xeon).", "relaxations with a learned potential, and not DFT, 4 runs (72 atoms): 1 to 15 s each on one shared H100.", "r²SCAN+rVV10 relaxations of a coverage's candidates in our DFT code, with other functionals' single points, 2 runs (72 atoms): 2,754 to 9,611 s each on 32 vCPUs (AMD EPYC, Intel Xeon)."]}